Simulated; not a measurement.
{"formula": "ZrTiMoRh", "space_group": "P4mm", "property": "optical response and colour of a metal", "method": {"name": "r²SCAN", "program": "dft", "known_error": "In our tests on 21 metals, its reflectance near 633 nm missed the measured one by 4 percentage points in the median, but by 19 to 28 in copper, TiN and AuAl₂, and in an earlier test by 38 in VN."}, "notes": ["The spectrum is that of independent particles, without local fields or spin–orbit coupling. The free electrons' damping isn't calculated, but taken as 0.1 eV. The transitions between bands are smeared by 0.1 eV, and their lifetimes, which would smooth peaks and dips, are left out.", "A reflectance is a flat surface's at normal incidence, and the colour is that of its mirror reflection in daylight. They and ε are means over polarisations. The film is free-standing and has that mean ε, and the sunlight is AM1.5G. The sphere is far smaller than the wavelength, and a value for a range is a mean over photon energy.", "The lowest plasmon is taken as the first energy at which ε₁ rises through zero with an ε₂ under 2, or under 5 if that zero is sharp. The strongest peak of energy loss can lie far higher. Over 8 eV ε₁ often grazes zero, so the plasmon can be many eV wide, and another zero could have counted. Its energy hasn't been tested against measurement."], "structure": {"cell": {"a": 3.209, "c": 6.461}, "sites": [["Zr", "1a", 0, 0, 0], ["Ti", "1a", 0, 0, 0.496], ["Mo", "1b", 0.5, 0.5, 0.266], ["Rh", "1b", 0.5, 0.5, 0.741]], "relaxed_in": "r²SCAN", "starting_structure": "a calculated one from the Alexandria database"}, "values": {"unscreened_plasma_energy_of_free_electrons_eV": 4.55, "least_unscreened_plasma_energy_over_polarisations_eV": 4.24, "polarisation_of_plasmon_and_onset": "none, as they are those of the mean ε", "lowest_plasmon_eV": 11.29, "interband_onset_eV": null, "reflectance_percent": {"450 nm": 52, "550 nm": 60, "633 nm": 59, "650 nm": 59}, "permittivity_at_633_nm": {"ε1": 0.18, "ε2": 27}, "interband_ε2": {"0.5 eV": 80, "0.75 eV": 68, "1 eV": 53, "1.25 eV": 38, "1.5 eV": 32, "2 eV": 27, "3 eV": 18, "5 eV": 12}, "colour_CIELAB": {"L*": 81, "a*": -2, "b*": 6, "C*": 6}, "sunlight_absorbed_by_an_opaque_piece_percent": 37, "daylight_through_a_10_nm_film_percent": 17, "width_of_hyperbolic_range_eV": 0.0, "absorption_of_a_small_sphere_in_water_um2_per_um3": {"400 to 700 nm": 12, "700 to 1350 nm": 3.9}, "mean_interband_ε2_from_800_to_2500_nm": 53}, "ground_state": {"method": "r²SCAN", "program": "dft", "energy_above_hull_meV_per_atom": 74, "magnetic_order": "none"}, "notes_on_the_results": {"notes": ["The free electrons' plasma energy is 4.55 eV (4.7 across c and 4.2 along c). The mean ε₁ first rises through zero at 1.91 eV, but with an ε₂ of 27 that is too damped to count as a plasmon. The lowest zero that is sharp, or has little loss, is the plasmon at 11.29 eV.", "The mean ε₂ of the transitions between bands is already over 1 at 0.3 eV, the lowest energy that is looked at, so no onset is given. A clear window, in which it stays under 1 just above the plasmon, is looked for only where the plasmon lies under 5 eV.", "At 633 nm, by axis, ε is −2.9 + 26i across c and 6.4 + 31i along c. Depending on the polarisation, it reflects 60% across c and 58% along c, a contrast of 2 points.", "The absorption of a small sphere of it in water has no strong, clear peak between 0.5 and 5 eV, but rises to 39 μm² per μm³ by 5 eV. The sphere's plasmon needs ε₁ near −3.5 and a small ε₂.", "From 1.20 eV to 2.21 eV, ε₁ is negative for one polarisation and positive for another, and that is the widest of several such stretches. But to count as hyperbolic it has to be larger in size than ε₂ in both, and no such range is 0.05 eV wide. Within that stretch it comes nearest at 1.70 eV, where ε is −7.0 + 29i across c and 6.9 + 29i along c."]}, "run_times": {"this_property": ["r²SCAN single point with independent-particle optics (4 atoms, 968 k-points, 484-point k-mesh for the optics, 69 bands, k·p interpolation between the k-points): 40 s on 4 vCPUs (AMD EPYC)."]}}